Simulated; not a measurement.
{"formula": "Pd5Pt6In", "space_group": "Immm", "property": "relaxed structure and formation energy", "method": {"name": "r²SCAN", "program": "dft", "known_error": "On alloys and other crystals with few anions or none in our tests, it missed measured formation enthalpies by 0.05 eV per atom and volumes by 1.5% on average. Its competing phases and elements may have used any of our builds. Put on one zero, their energies agreed within 0.13 meV per atom in nine of ten, but about one magnetic run in fifty ended in another state."}, "notes": ["A learned potential took the relaxation's first steps, and DFT finished it. No distortion of lower symmetry was looked for, except any that an order of spins or orbitals brings, so the crystal may be unstable against one.", "The values with spin–orbit coupling rest on a further run, with no atom moved. All the others leave it out.", "The hull is built from a list of measured and predicted phases of these elements, in the same method. Most of those were relaxed by a learned potential and then loosely by DFT, which in a few left the potential's cell as it was.", "In our tests the cohesive energies of 22 transition metals missed by 0.4 eV per atom on average, and a compound carries its elements' errors in proportion.", "The states at the Fermi level are averaged over about 0.1 eV.", "A label such as Pd1 counts that element's sites, in the structure's order.", "The formation energy is relative to fcc Pd (ferromagnetic in r²SCAN, unlike the real metal; the moments lower that metal by about 10 meV per Pd atom), fcc Pt and tetragonal In.", "Our list of phases has no other structure of this formula, so none was compared."], "values": {"formation_energy_eV_per_atom": -0.176, "energy_above_hull_meV_per_atom": 15, "cohesive_energy_eV_per_atom": 4.92, "band_gap_eV": 0.0, "states_at_fermi_level_per_eV_per_atom": 1.34, "unenhanced_sommerfeld_coefficient_mJ_per_K2_per_mol_of_atoms": 3.17, "density_g_per_cm3": 16.32, "volume_Å3_per_atom": 15.41, "magnetic_order": "none", "formation_energy_with_spin_orbit_eV_per_atom": -0.171, "band_gap_with_spin_orbit_eV": 0.0, "states_at_fermi_level_with_spin_orbit_per_eV_per_atom": 1.29, "dimensions_of_bonding": 3, "is_polar": false, "nearest_neighbours_Å": {"Pd–In": 2.76, "Pt–Pt": 2.76, "Pd–Pt": 2.77}, "neighbours": {"Pd1": "8 Pt (4 at 2.77 and 4 at 2.80 Å) and 4 Pd at 2.78 Å [cuboctahedron]", "Pd2": "2 In at 2.76 Å, 2 Pd at 2.78 Å and 8 Pt (2 at 2.80 and 6 at 2.82 Å) [cuboctahedron]", "Pd3": "8 Pt (2 at 2.78, 4 at 2.79 and 2 at 2.80 Å) and 4 Pd at 2.78 Å [cuboctahedron]", "Pt1": "6 Pd (2 at 2.77, 2 at 2.78 and 2 at 2.82 Å), 4 Pt at 2.78 Å and 2 In at 2.83 Å [cuboctahedron]", "Pt2": "4 Pt (2 at 2.76 and 2 at 2.78 Å), 7 Pd (2 at 2.79, 3 at 2.80 and 2 at 2.82 Å) and 1 In at 2.83 Å [cuboctahedron]", "In": "4 Pd at 2.76 Å and 8 Pt at 2.83 Å [cuboctahedron]"}, "shortest_distances_of_other_pairs_Å": {"In–In": 3.92}, "lowest_mixture_of_other_formulas": [{"formula": "PdPt", "space_group": "R-3m", "share_of_atoms": 0.5, "formation_energy_eV_per_atom": -0.04, "structure_is_from": "the Materials Project"}, {"formula": "Pd2Pt3In", "space_group": "Fddd", "share_of_atoms": 0.5, "formation_energy_eV_per_atom": -0.342, "structure_is_by_analogy": true}], "energy_above_that_mixture_meV_per_atom": 15}, "structure": {"cell": {"a": 3.92, "b": 8.009, "c": 11.776}, "sites": [["Pd", "2a", 0, 0, 0], ["Pd", "4i", 0, 0, 0.3353], ["Pd", "4j", 0.5, 0, 0.1673], ["Pt", "4h", 0, 0.2554, 0.5], ["Pt", "8l", 0, 0.2473, 0.1678], ["In", "2d", 0.5, 0, 0.5]], "relaxed_in": "r²SCAN", "before_relaxation": {"source": "a calculated one from the Alexandria database", "space_group": "Immm", "cell": {"a": 3.967, "b": 8.071, "c": 11.852}, "sites": [["Pd", "2a", 0, 0, 0], ["Pd", "4i", 0, 0, 0.3352], ["Pd", "4j", 0.5, 0, 0.1673], ["Pt", "4h", 0, 0.2557, 0.5], ["Pt", "8l", 0, 0.2474, 0.1679], ["In", "2d", 0.5, 0, 0.5]]}}, "notes_on_the_results": {"notes": ["The relaxed crystal is itself among the listed phases, one from Alexandria.", "No lower state came from starting with parallel or opposed spins."]}, "run_times": {"relaxation_and_ground_state": ["The learned potential PET-MAD, first guess at the structure, which DFT may not use (12 atoms): 13 s on 4 vCPUs (AMD EPYC).", "r²SCAN single point, 18 runs (12 atoms): from 11 s (48 k-points, spin-polarised) to 39 s (189 k-points, spin-polarised, light settings) on 4 vCPUs (AMD EPYC), summing to 7.3 min.", "r²SCAN single point, 4 runs: from 14 s (12 atoms, 540 k-points) to 22 s (24 atoms, 144 k-points, spin-polarised, light settings) on 16 vCPUs (AMD EPYC), summing to 73 s.", "r²SCAN relaxation (12 atoms, 288 k-points, 4 steps): 14 s on 16 vCPUs (AMD EPYC).", "r²SCAN single point with band energies (12 atoms, 288 k-points, bands at 193 k-points): 13 s on 16 vCPUs (AMD EPYC).", "r²SCAN single point with density of states (12 atoms, 128 k-points, 1,024-point k-mesh for the density of states): 14 s on 16 vCPUs (Intel Xeon).", "r²SCAN+SOC single point with density of states (12 atoms, 128 k-points, 1,024-point k-mesh for the density of states): 40 s on 16 vCPUs (AMD EPYC).", "Together these used 71 vCPU-minutes."]}}